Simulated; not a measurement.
{"step": "Hf–O + HF → Hf–F + H–O", "site": "one of the stack's own Hf–O bonds", "place": "2.4 Å into the amorphous HfO₂ from interface 1, monolayer WSe₂ under amorphous HfO₂", "stack": "amorphous HfO₂ on monolayer WSe₂", "series": ["the reactions of one bond (at Hf87–O132, one of the stack's own Hf–O bonds) in a stack of amorphous HfO₂ on monolayer WSe₂, by the reagent"], "model": "The clean cell has 210 atoms and is 13.2 × 11.4 Å in the plane. It repeats 6 Å of monolayer WSe₂ and 14 Å of amorphous HfO₂, with no vacuum. The periodic stack alternates unstrained monolayer WSe₂ with amorphous HfO₂, whose outermost O atoms are 12 Å apart, across van der Waals gaps. Two Se atoms have weak bonds, of 3.2 and 3.3 Å, to exposed Hf. The oxide's faces have 2.7 hydroxyl groups per nm². The oxide was melted and quenched alone, between flat walls, on the learned potential NEP89, and then annealed on the learned potential PET-MAD, while a restraint kept the film from polarising along the normal. This one was chosen from 8 that r²SCAN+rVV10 relaxed, by their energies, gaps, built-in fields and odd coordinations. r²SCAN+rVV10 aged it by keeping whichever of 126 local disturbances lowered it, and relaxed its atoms and its period. It is one model of many possible local structures.", "method": "Plane-wave PAW DFT in our DFT code, with waves that fade out about a cutoff of 510 eV and end at 561, the one k-point (¼, ¼, ¼) and 0.01 eV of Gaussian smearing. A model of springs sketched routes for this step, with its possible partners and the sides from which they meet. PET-MAD and another learned potential followed those, and proposed 2 routes. The meta-GGA r²SCAN took a single point at each one's top, and relaxed the ends of each, with all atoms free in a fixed lattice. It ran a climbing-image nudged elastic band of five inner images on 1 of them. The screened hybrid HSE06 then relaxed that route's ends and band again. The values in the double range-separated hybrid HISS are single points on HSE06's structures. The values in the GGA RPBE are single points on r²SCAN's structures. In this stack r²SCAN has rVV10 and HSE06 has D3(BJ), and the others have no dispersion. The periodic images of each stage's fitted dipole are removed by this study's own model of layered dielectrics. In the model that corrects for periodic images, the sheet has its bulk crystal's permittivities over one layer's spacing, and a further 0.6 Å of vacuum, with smoothed edges, parts it from the insulator on each side. That width was fitted to the far atoms' potentials in 58 charged states of such stacks with glasses, and in five with h-BN. Every functional's start, top and end were solved with a search for lower electronic states. This is one step at one site of one model, and another mechanism can be lower. The energies have no vibrations, tunnelling or temperature.", "known_errors": "Against 10 measured activation energies of H₂'s reaction with dangling bonds and of the H's loss, with zero-point terms, HSE06 was 0.35 eV off on average (16% of their size). That missed our marks, but beat predicting no change between like cases. The others' mean misses were: HISS 0.36 eV (17%), r²SCAN 0.39 eV (18%). At the Si and Ge of a channel, its barriers counted from H₂ in the gas were on average 0.33 eV too low (21%), and its energies to free an H atom 0.48 eV too high (18%). Some of the measured barriers count from H₂ dissolved in the oxide, which could move that first error by 0.1 eV (6%) either way. Those are all in Si, SiGe, SiC or SiO₂, and no other material's, passivant's or step's energy was checked. In 162 cases drawn at random, a wider search from another seed found a top over 0.1 eV lower in r²SCAN for 11, by up to 1.05 eV (65% of its barrier). In 124 cases, VASP's r²SCAN barrier on the same structures differed by 0.01 eV on average (0.9%).", "notes": ["The two paths differ in whether Hf65–O178 changes, so some of the functionals' spread may come from that."], "conventions": "The reaction energy is the end's less the start's. Each is this route's own local minimum, with the reactants or the products side by side, and their lowest form can lie well under it. Atoms keep their numbers in the clean stack, but for added ones and the site's own H, which follow those, and z runs across the layers. Each near atom is given in one periodic image, so a bond may cross the cell's edge. An IAO charge is an atom's charge in our DFT code's intrinsic atomic orbitals.", "bonds_in_HSE06": {"broken": ["Hf87–O132", "F211–H212"], "formed": ["Hf65–O178", "Hf68–O132", "Hf73–F211", "Hf82–O185", "Hf87–F211", "Hf94–F211", "O132–H212"]}, "barrier_eV": {"HSE06": 1.05, "HISS": 1.09, "r²SCAN": 1.07, "RPBE": 1.12}, "reverse_barrier_eV": {"HSE06": 1.26, "HISS": 1.39, "r²SCAN": 1.41, "RPBE": 1.16}, "reaction_energy_eV": {"HSE06": -0.21, "HISS": -0.3, "r²SCAN": -0.35, "RPBE": -0.04}, "eV over the neutral site alone and HF in the gas": {"start": {"HSE06": -0.64, "HISS": -0.4, "r²SCAN": -0.75, "RPBE": 0.04}, "top": {"HSE06": 0.41, "HISS": 0.69, "r²SCAN": 0.31, "RPBE": 1.16}, "end": {"HSE06": -0.86, "HISS": -0.7, "r²SCAN": -1.1, "RPBE": 0.0}}, "agreement_of_the_functionals": {"spread_of_the_barrier": "0.07 eV, or 7% of HSE06's barrier", "all_give_the_reaction_energy_one_sign": true}, "paths": {"HSE06": {"distance_along_it_angstrom": [0.0, 1.34, 2.79, 4.28, 6.18, 8.18, 10.09], "uncorrected_energy_eV": [0.0, 0.35, 0.67, 1.05, 0.62, -0.06, -0.21], "lengths_angstrom": {"Hf65–O178": [2.97, 2.71, 2.62, 2.56, 2.62, 2.66, 2.38], "Hf68–O132": [4.6, 4.59, 4.61, 4.4, 3.9, 3.36, 2.39], "Hf73–F211": [5.63, 5.17, 4.58, 4.04, 3.31, 2.35, 2.25], "Hf82–O185": [4.17, 4.17, 4.15, 3.91, 3.32, 3.08, 2.46], "Hf87–O132": [2.28, 2.34, 2.4, 2.88, 3.68, 4.3, 4.78], "Hf87–F211": [3.75, 3.59, 3.23, 2.39, 2.04, 2.24, 2.5], "Hf94–F211": [4.02, 3.54, 3.14, 3.48, 3.15, 2.29, 2.17], "O132–H212": [3.06, 2.45, 1.53, 1.19, 0.98, 0.96, 0.96], "F211–H212": [0.98, 0.94, 0.96, 1.08, 1.52, 2.48, 3.01]}}, "r²SCAN": {"distance_along_it_angstrom": [0.0, 1.31, 2.6, 4.22, 6.13, 8.12, 9.94], "uncorrected_energy_eV": [0.0, 0.37, 0.65, 1.06, 0.62, -0.16, -0.35], "lengths_angstrom": {"Hf68–O132": [4.6, 4.6, 4.62, 4.4, 3.9, 3.32, 2.38], "Hf73–F211": [5.63, 5.1, 4.62, 4.05, 3.3, 2.35, 2.25], "Hf82–O185": [4.19, 4.19, 4.17, 3.91, 3.33, 3.05, 2.43], "Hf87–O132": [2.28, 2.34, 2.38, 2.87, 3.69, 4.31, 4.79], "Hf87–F211": [3.78, 3.59, 3.27, 2.37, 2.04, 2.26, 2.5], "Hf94–F211": [3.99, 3.43, 3.12, 3.49, 3.1, 2.26, 2.16], "O132–H212": [3.04, 2.41, 1.57, 1.18, 0.99, 0.97, 0.97], "F211–H212": [0.99, 0.95, 0.96, 1.1, 1.56, 2.52, 3.03]}}}, "hydrogen's_vibrations_in_r²SCAN": {"moving_atoms_with_all_others_held": ["H212"], "harmonic_modes_per_cm": {"start": [951, 1017, 2582], "top": [1059, 1207, 1584], "end": [679, 755, 3565]}, "note": "The top's unstable mode needs atoms that are held here, so it isn't among these, and the top's zero-point term keeps a mode too many.", "zero_point_energy_to_add_eV": {"barrier": {"H": -0.043, "D": -0.031}, "reverse_barrier": {"H": -0.071, "D": -0.05}, "reaction_energy": {"H": 0.028, "D": 0.02}}}, "rates": {"about": "Estimates as (kT/h) exp(−barrier/kT), with any zero-point term above, and with no entropy or tunnelling. They are for atoms that already lie as at that end, so the supply of a reactant isn't in them. A barrier under 0.15 eV has none, nor has a path with no top between its ends, or an end that is held or that lies over a dip. The isotope ratio is from the harmonic partition functions of the modes above. An error of 0.1 eV is a factor of 18 at 125 °C, and of 6 at 400 °C.", "forward at 125 °C": {"log10_per_second": {"HSE06": 0.2, "HISS": -0.3, "r²SCAN": -0.1, "RPBE": -0.7}, "spread_in_decades": 0.9, "rate_over_that_with_D_for_every_moving_H": 1.5}, "forward at 400 °C": {"log10_per_second": {"HSE06": 5.6, "HISS": 5.3, "r²SCAN": 5.5, "RPBE": 5.1}, "spread_in_decades": 0.5, "rate_over_that_with_D_for_every_moving_H": 1.2}, "reverse at 125 °C": {"log10_per_second": {"HSE06": -2.1, "HISS": -3.8, "r²SCAN": -4.0, "RPBE": -0.9}, "spread_in_decades": 3.1, "rate_over_that_with_D_for_every_moving_H": 2.0}, "reverse at 400 °C": {"log10_per_second": {"HSE06": 4.2, "HISS": 3.3, "r²SCAN": 3.1, "RPBE": 5.0}, "spread_in_decades": 1.9, "rate_over_that_with_D_for_every_moving_H": 1.5}}, "electrons_in_HSE06": {"gap of monolayer WSe₂, eV": 1.75, "start": {"iao_charges": {"F211": -0.54, "H212": 0.43, "Hf87": 1.53, "O132": -0.82}}, "top": {"iao_charges": {"F211": -0.55, "H212": 0.39, "Hf87": 1.58, "O132": -0.8}}, "end": {"iao_charges": {"F211": -0.51, "H212": 0.38, "Hf87": 1.52, "O132": -0.79}}}, "ends_in_HSE06": {"start": [{"atom": "F211", "bonds_angstrom": {"H212": 0.978}}, {"atom": "H212", "bonds_angstrom": {"F211": 0.978}}, {"atom": "Hf87", "bonds_angstrom": {"O107": 1.911, "O176": 2.132, "O110": 2.145, "O197": 2.224, "O132": 2.275, "O161": 2.308, "O157": 2.395}}, {"atom": "O132", "bonds_angstrom": {"Hf94": 2.075, "Hf73": 2.116, "Hf87": 2.275}, "bond_angles_degrees": [90.4, 100.4, 149.9]}], "end": [{"atom": "F211", "bonds_angstrom": {"Hf94": 2.166, "Hf73": 2.251, "Hf87": 2.501}, "bond_angles_degrees": [87.3, 92.5, 144.8]}, {"atom": "H212", "bonds_angstrom": {"O132": 0.964}}, {"atom": "Hf87", "bonds_angstrom": {"O107": 1.926, "O110": 2.093, "O176": 2.104, "O161": 2.176, "O197": 2.198, "O157": 2.29, "F211": 2.501}}, {"atom": "O132", "bonds_angstrom": {"H212": 0.964, "Hf73": 2.304, "Hf94": 2.346, "Hf68": 2.392}, "bond_angles_degrees": [86.7, 87.2, 99.2, 121.7, 124.3, 127.4]}]}, "near_atoms_in_HSE06_angstrom": {"start": {"H212": [0.28, 2.49, 0.67], "F211": [0.15, 2.96, -0.18], "O132": [-0.33, -0.5, 0.88], "Hf87": [1.66, 0.14, 1.79], "Hf94": [-2.34, -0.13, 0.51], "O176": [0.49, 1.91, 2.0], "O107": [2.68, 0.64, 0.25], "Hf73": [-0.49, -2.07, 2.29], "O197": [1.57, -2.05, 2.14], "O136": [-2.47, 1.06, 2.11], "O157": [0.07, -0.4, 3.5], "Se21": [-1.3, 1.71, -2.76], "O185": [-2.26, -2.14, 1.35], "Se7": [-2.95, -1.14, -2.69], "O161": [2.99, 1.75, 2.76], "O110": [3.5, -0.54, 2.65], "O128": [-4.27, -0.9, 0.7], "O193": [-0.17, -4.1, 2.25], "Hf96": [1.67, 3.32, 3.09], "O101": [-1.81, 3.63, 2.58], "Hf55": [4.4, 1.29, 1.03], "O188": [-2.29, 4.53, 0.32], "Se39": [-1.33, -4.02, -2.74], "H203": [0.23, 4.89, -0.03], "Hf72": [2.88, -2.18, 3.74], "O168": [2.41, 4.49, 1.51], "Se36": [0.3, 4.55, -2.78], "Hf68": [-4.22, -2.81, 1.71], "O159": [0.13, 5.71, 0.47], "O162": [-3.3, -4.74, 1.78], "Hf82": [-3.92, -0.58, 4.85], "Hf65": [2.32, -4.32, -9.84], "O178": [4.81, -5.41, 9.1]}, "top, those over 0.1 Å from the start": {"H212": [0.0, 0.0, 0.0], "F211": [0.66, 0.81, -0.31], "O132": [-0.63, -0.82, 0.59], "Hf87": [1.81, 0.23, 1.71], "Hf94": [-2.57, -0.21, 0.51], "O107": [3.02, 0.5, 0.25], "O157": [-0.01, -0.42, 3.41], "O185": [-2.44, -2.11, 1.61], "O161": [3.04, 1.81, 2.64], "O110": [3.43, -0.51, 2.81], "O128": [-4.42, -1.02, 0.65], "Hf96": [1.6, 3.32, 3.01], "Hf55": [4.55, 1.44, 0.99], "O188": [-2.2, 4.44, 0.3], "H203": [0.15, 5.18, -0.27], "Hf68": [-4.33, -2.88, 1.79], "O159": [0.06, 5.86, 0.4], "Hf65": [2.44, -4.37, -9.88], "O178": [4.61, -5.27, 9.23]}, "end, those over 0.1 Å from the start": {"H212": [-1.86, -2.9, -0.26], "F211": [-0.44, -0.45, 0.78], "O132": [-2.1, -2.39, 0.52], "Hf87": [1.66, 0.19, 1.97], "Hf94": [-2.57, -0.1, 0.64], "O107": [2.61, 0.59, 0.33], "Hf73": [-0.71, -2.06, 2.33], "O197": [1.43, -1.98, 2.25], "O136": [-2.56, 1.28, 2.14], "O157": [-0.05, -0.33, 3.39], "O185": [-2.63, -1.23, 2.5], "O110": [3.46, -0.55, 2.76], "O128": [-4.39, -0.91, 0.56], "Hf96": [1.57, 3.35, 2.98], "O188": [-2.17, 4.49, 0.29], "H203": [0.16, 5.23, -0.28], "O168": [2.34, 4.57, 1.43], "O159": [0.07, 5.92, 0.39], "O162": [-3.24, -4.65, 1.73], "Hf82": [-3.8, -0.67, 4.59], "Hf65": [2.53, -4.43, -9.88], "O178": [4.56, -5.29, 9.32]}}, "run_times": ["r²SCAN relaxation in our DFT code (210 atoms): 117 s on 16 vCPUs (AMD EPYC).", "r²SCAN single point with a search for lower states in our DFT code, 4 runs (210 to 212 atoms): 329 to 722 s each on 32 vCPUs (AMD EPYC, Intel Xeon).", "sketches of the reaction's routes from a model of springs: 3 s on 2 vCPUs (AMD EPYC).", "searches for saddles and their ends with a learned potential, and not DFT (212 atoms): 22 s on one shared H100.", "r²SCAN single point in our DFT code, 2 runs (212 atoms): 96 to 191 s each on 16 vCPUs (AMD EPYC, Intel Xeon).", "r²SCAN relaxation of a reaction's end in our DFT code, 3 runs (212 atoms): 317 to 447 s each on 16 vCPUs (AMD EPYC, Intel Xeon).", "search of the reaction's routes with the learned potential PET-MAD (212 atoms): 492 s on 16 vCPUs (Intel Xeon).", "r²SCAN relaxation of a reaction's end in our DFT code (212 atoms): 19 s on one H100.", "r²SCAN elastic band in our DFT code (212 atoms): 848 s on 32 vCPUs (AMD EPYC).", "HSE06 relaxation in our DFT code (210 atoms): 37 s on one H200.", "HSE06 single point with a search for lower states in our DFT code (210 atoms): 66 s on one H200.", "HSE06 relaxation of a reaction's end in our DFT code, 2 runs (212 atoms): 748 to 802 s each on 32 vCPUs (AMD EPYC).", "HSE06 elastic band in our DFT code (212 atoms): 155 s on one H100.", "HSE06 single point with a search for lower states in our DFT code, 2 runs (212 atoms): 2,071 to 2,291 s each on 32 vCPUs (AMD EPYC, Intel Xeon).", "HSE06 single point with a search for lower states in our DFT code (212 atoms): 66 s on one H100.", "HISS single point with a search for lower states in our DFT code, 2 runs (212 atoms): 1,866 to 2,089 s each on 32 vCPUs (AMD EPYC).", "HISS single point with a search for lower states in our DFT code (210 atoms): 122 s on one H200.", "HISS single point with a search for lower states in our DFT code (212 atoms): 100 s on one H100.", "RPBE single point with a search for lower states in our DFT code, 3 runs (212 atoms): 89 to 217 s each on 32 vCPUs (AMD EPYC, Intel Xeon).", "RPBE single point with a search for lower states in our DFT code (210 atoms): 14 s on one H100.", "r²SCAN displacements of hydrogen in our DFT code, 3 runs (212 atoms): 546 to 1,200 s each on 16 vCPUs (Intel Xeon)."]}